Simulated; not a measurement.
{"formula": "Ca6SnO8", "space_group": "Fm-3m", "property": "point defect", "of": {"defect": "Sb on Sn's site"}, "method": {"name": "DD-RSH-CAM supercell at one k-point, with the atoms held where r²SCAN left them after a search in PBEsol, and corrected for its size", "program": "VASP 6.6.1, with our DFT code for the band gap and the permittivities, and pydefect 0.10.1 for the correction", "known_error": "Seventeen donors' levels were 0.19 eV from measured ones on average, but the six deeper than 0.1 eV were 0.4 off and the worst 1.7."}, "notes": ["Charges from +1 to −1 were calculated, in a supercell of 60 atoms whose images lie 9.5 Å apart. There, at one mean-value k-point, away from Γ, VASP relaxed eleven defect structures with PBEsol, and then, with r²SCAN, the best at each charge that the defect held. A relaxation stops, often at its first step in the second functional, once it is predicted to gain under 4 meV more in the first or 8 meV in the second, and that gain is counted. One that runs out of steps may have up to 50 meV left. The size correction (after Kumagai and Oba) uses a static permittivity of 11.1.", "VASP then ran DD-RSH-CAM on four of the defect's structures and on the perfect cell, with the atoms held. Those are the states that were stable in r²SCAN or might become so, and the hybrid hasn't tested any other charge. The valence-band top is the perfect cell's highest level, moved by r²SCAN's step from its k-point to the true top, and the gap of 6.5 eV is DD-RSH-CAM's by our DFT code. These values leave out spin–orbit coupling, which hardly changes the ground state's gap. DD-RSH-CAM's share of exact exchange falls from 100% at short range to 30% at long range, which is the inverse of the crystal's electronic permittivity, and is half way between at 0.3 Å.", "Only the nearest neighbours are listed, so longer bonds may be left out.", "In our tests on nine oxides of Zn, Cd or main-group metals, DD-RSH-CAM's gap was always wider than the measured one, by 0.7 eV on average. So this gap may be too wide, and levels may lie nearer one edge or both than is given.", "The remaining notes are on the crystal's structure and ground state.", "The gap in r²SCAN is typically 20 to 30% too narrow, by our tests."], "caution": "Some of these results are doubtful; see the notes after them.", "structure": {"cell": {"a": 9.521}, "sites": [["Ca", "24d", 0, 0.25, 0.25], ["Sn", "4a", 0, 0, 0], ["O", "8c", 0.25, 0.25, 0.25], ["O", "24e", 0.2208, 0, 0]], "relaxed_in": "r²SCAN", "starting_structure": "a calculated one, made by putting other elements into a structure from the Materials Project or the Crystallography Open Database and relaxing it with the learned potential PET-OMat"}, "values": {"host_band_gap_eV": 6.53, "stable_charges": null, "transition_levels": [{"charges": "+1/-1", "above_valence_band_eV": null, "below_conduction_band_eV": null}]}, "ground_state": {"method": "r²SCAN", "program": "our DFT code", "energy_above_hull_meV_per_atom": 14, "magnetic_order": "none"}, "notes_on_the_results": {"notes": ["As the Fermi level rises through the gap, the defect's charge seems to go from +1 to −1. (+1/−1) isn't settled: at a charge of 0, the study in r²SCAN, with self-interaction taken out, traps its electron, and the hybrid binds it less than that study does, and by under 0.6 eV if at all, on a structure from that study. Whatever that state's energy, the charges +1 and −1 cross 5.95 eV above the valence-band top and 0.58 eV below the conduction-band bottom, so the donor level is at least that deep. The charge of −1 may not be stable at all, since the state at a charge of 0 may lie lower.", "Counting from the valence-band top, the study from r²SCAN's energies, in HSE06's gap of 4.9 eV, has (+1/0) at 3.96 eV; (0/−1) unsettled at 4.63 eV. That puts (+1/0) 0.94 eV below HSE06's conduction-band bottom. That study's energy at a charge of 0 isn't plain r²SCAN's, whose self-interaction tends to spread a carrier. The trapped electron's energy is taken from its orbital, as calculated in the same structure without that carrier. Not all of that study's levels are settled.", "At a charge of +1, it has 6 O at 2.01 Å, where Sn had 6 O at 2.10 Å. At a charge of −1, it has 6 O at 2.26 to 2.29 Å, where Sn had 6 O at 2.10 Å.", "With self-interaction taken out, the study in r²SCAN traps an electron 0.94 eV from the conduction-band bottom, at a charge of 0. Methods can differ by half an eV or more on such a carrier, even on one structure.", "These further numbers aren't settled. A state at a charge of 0 isn't counted, since a carrier is bound less than in r²SCAN with its self-interaction taken out. If it is counted, then by DD-RSH-CAM's own states, at +1, 0 and −1, the metastable (+1/0) lies 0.28 eV below the conduction-band bottom."]}, "run_times": {"this_property": ["Our DFT code, r²SCAN DFPT permittivity and Born charges with their ground state (15 atoms, 4×4×4 k-mesh, further k-points of its own for the field's response): 12 s on 16 vCPUs (AMD EPYC).", "Our DFT code, RPA@r²SCAN dielectric matrix at one q-point with its ground state (15 atoms, 4 k-points, 900 empty bands, 150 eV screening cutoff): 14 s on 16 vCPUs (AMD EPYC).", "Our DFT code, DD-RSH-CAM single point (15 atoms, 3×3×3 k-mesh): 16 s on 16 vCPUs (AMD EPYC).", "Our DFT code, DD-RSH-CAM's screened stand-in single point with band energies (15 atoms, 3×3×3 k-mesh, bands at 1 k-point): 23 s on 16 vCPUs (AMD EPYC).", "Our DFT code, r²SCAN single point (15 atoms, 4×4×4 k-mesh): 5 s on 4 vCPUs (Intel Xeon).", "Our DFT code, HSE06 single point with band energies (15 atoms, 3×3×3 k-mesh, bands at 1 k-point): 18 s on 16 vCPUs (AMD EPYC).", "Our DFT code, r²SCAN single point with band energies (15 atoms, 5×5×5 k-mesh, bands at 4 k-points): 10 s on 4 vCPUs (AMD EPYC).", "Our DFT code, r²SCAN DFPT Γ-point phonons, permittivity and Born charges with their ground state (15 atoms, 4×4×4 k-mesh, further k-points of its own for the field's response): 35 s on 16 vCPUs (Intel Xeon).", "pydefect, finite-size charge corrections, 16 runs: 3 to 4 s each on 4 vCPUs (AMD EPYC), summing to 50 s.", "Its runs, timed or not, include those on the perfect crystal, and the semilocal search for the defect's structures."]}}